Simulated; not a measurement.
{"formula": "Mg5Cu", "space_group": "C2/m", "property": "orbital make-up of the electronic states", "method": {"name": "r²SCAN, with Löwdin's projections of the states", "program": "our DFT code", "known_error": "In our tests on 61 crystals, our DFT code and VASP agreed within 0.05 eV on a centre and 1 point on a share nine times in ten, but another choice of orbitals often changes a share by 10 to 60% of itself, and typically moves a centre by 0.1 eV, or by 0.3 for an early metal's d and 0.7 for a metal's p."}, "notes": ["Our DFT code projects the states on free atoms' orbitals, made orthogonal by Löwdin's method, and our own script averages over energy, so counts and shares are approximate.", "A shell's centre is the mean energy of the middle 80% of its filled states, over all its element's atoms, and its marks are the means around their 10% and 90% points. Its count includes its share of the bonds, so a formally empty shell has one too.", "Energies are from the Fermi level, and states are counted down to −12 eV. A shell may have gaps between its marks, so its centre is a mean and needn't be a level. Weight in a distant band can pull a mark far out, and the centre too.", "Densities of states are of both spins, and are converged to about 5%, except beside narrow peaks and in dips. Those at the Fermi level are averaged over about 0.1 eV, so beside a steep edge they take in its tail."], "caution": "Some of these results are doubtful; see the notes after them.", "structure": {"cell": {"a": 10.769, "b": 3.238, "c": 7.354, "beta": 110.71}, "sites": [["Mg", "2a", 0, 0, 0], ["Mg", "4i", 0.3324, 0, 0.2001], ["Mg", "4i", 0.3586, 0, 0.641], ["Cu", "2c", 0, 0, 0.5]], "relaxed_in": "r²SCAN", "starting_structure": "a calculated one from the Alexandria database"}, "values": {"filled_shells": {"Cu 3d": {"electrons_per_atom": 9.9, "centre_eV": -3.3, "lower_mark_eV": -3.8, "upper_mark_eV": -2.8}}, "states_at_the_fermi_level_per_eV_per_atom": 0.34, "mean_states_per_eV_per_atom_in_ranges_from_the_fermi_level": {"−1.5 to 0 eV": 0.34, "−0.3 to 0 eV": 0.33, "0 to 0.3 eV": 0.34, "0 to 1.5 eV": 0.38}, "shares_at_the_fermi_level_percent": {"Cu 3d": 3, "the rest": 97}, "states_at_the_fermi_level_per_eV_per_atom_of_its_element": {"Cu 3d": 0.053}}, "ground_state": {"method": "r²SCAN", "program": "our DFT code", "energy_above_hull_meV_per_atom": 52, "magnetic_order": "none"}, "notes_on_the_results": {"notes": ["Within 1.5 eV of the Fermi level the density of states, per eV and atom and averaged over about 0.1 eV, is highest (0.42) at +1.05 eV. Within 1.5 eV of the Fermi level it is lowest (0.30) at −0.65 eV.", "The rest of the states lies in shells that aren't named, such as most elements' outer s, or in no orbital, as between the atoms. At the Fermi level it is so large that the named shells are a poor description. Most metals' empty p shells aren't projected on, so their neighbours' counts and shares take in part of that weight.", "The remaining notes are on the crystal's structure and ground state.", "Another structure of this formula, one from Alexandria in space group P4/mmm, lies 13 meV per atom below the crystal."]}, "run_times": {"this_property": ["Our DFT code, r²SCAN single point with density of states (6 atoms, 720 k-points, 4,410-point k-mesh for the density of states): 36 s on 16 vCPUs (Intel Xeon)."]}}